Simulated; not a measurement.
{"material": "amorphous Si₄₃H₃₅C₂₂ at 2.335 g/cm³", "family": "covalent amorphous films", "design": {"base": "Si", "second": "H", "second_percent": 35, "third": "C", "third_percent": 22, "fourth": null, "fourth_percent": 0, "packing": 105}, "nominal_atomic_percent": {"C": 22.0, "H": 35.0, "Si": 43.0}, "method": "One cell of this glass, which learned potentials quenched from the melt and DFT then relaxed. One cell's values scatter about the glass's. Springs hindered gas molecules from forming while it was hot, and where there is Si they also hinder any O from bonding to C or H. The density is an input. So fast a quench leaves far more dangling bonds than a real film has, and the composition may really crystallise or unmix. VASP then calculated the cells in r²SCAN+rVV10 at one k-point, without spin. A cell counts as relaxed if no force is over 0.15 eV/Å. A learned potential proposes how the ions follow a strain or a field, and directions in which it slides are pinned. That can leave one cell's modulus a fifth too high. The moduli are Voigt's averages, an upper bound. Neighbours are counted within 0.4 Å of the sum of their covalent radii but not across four-membered rings, and their means are over the atoms other than hydrogen. The mean bond length averages each kind of bond's median, and leaves out bonds to hydrogen. The formation energy is from the elements' crystals and molecules, whose runs had their own cutoff and k-meshes, with no correction. The electrons' responses are plain r²SCAN's. The spectrum is of independent electrons on a finer mesh, with the empty bands raised by HSE06's shift. The index is at 633 nm, from ε∞ in a finite field, with that spectrum's dispersion. A defect's absorption can pull a cell's index below √ε∞.", "check_against_measurements": {"summary": "Against measurements on deposited films, at their measured densities, this method's mean error, and its root-mean-square error in a change, were: Young's modulus 15% high and 31% (9 cases, and 4 with no value); index 31% high and 76% (10 cases, and 7 with no value); dielectric constant κ 4% low and 23% (13 cases, and 1 with no value). Over amorphous materials of all sorts, they were 1% high and 2% for 50 bond lengths, and 1% high and 13% for 53 coordination numbers. The index did no better than predicting no change. No formation energy or thermal conductivity was compared.", "properties": {"Young's modulus": {"bar": "missed, with an error in a change of 31%, against a bar of 22% and 143% for predicting no change", "least_change_taken_as_resolved": "37%"}, "dielectric constant κ": {"bar": "missed, with an error in a change of 23%, against a bar of 15% and 40% for predicting no change", "least_change_taken_as_resolved": "27%"}, "mean bond length": {"bar": "missed, with an error in a change of 2.7% among films, against a bar of 2% and 22% for predicting no change", "least_change_taken_as_resolved": "4%"}, "mean coordination number": {"bar": "missed, with an error in a change of 13% (15% among films), against a bar of 10% and 69% for predicting no change", "least_change_taken_as_resolved": "17%"}}, "failed": {"refractive index": "an error in a change of 76%, against a bar of 3.5% and 18% for predicting no change"}}, "caution": "Some of these results are doubtful; see the notes after them.", "atoms_in_the_cell": {"C": 29, "H": 46, "Si": 57}, "density_g_per_cm3": 2.335, "youngs_modulus_gpa": 142.437, "mean_coordination": 3.977, "mean_bond_length_angstrom": 1.997, "formation_energy_ev_per_atom": 0.105, "pressure_gpa": 1.841, "bulk_modulus_gpa": 90.935, "shear_modulus_gpa": 57.484, "electronic_dielectric_constant": 6.613, "hse06_gap_between_levels_at_gamma_ev": 2.066, "failures": [], "structure_from_the_learned_potential": {"cubic_cell_side_angstrom": 11.238, "positions_angstrom": {"C": [[0.246, 3.427, 9.107], [1.598, 8.709, 10.053], [2.443, 9.17, 4.377], [10.899, 6.605, 8.747], [1.526, 10.241, 1.325], [0.295, 2.035, 6.198], [9.515, 10.704, 5.841], [0.361, 0.494, 3.513], [2.303, 5.574, 9.235], [1.622, 10.638, 6.775], [2.974, 2.646, 10.208], [10.551, 8.107, 0.237], [10.75, 9.134, 3.236], [10.466, 9.644, 8.518], [9.266, 1.246, 8.463], [2.436, 7.683, 7.3], [4.417, 7.764, 9.961], [0.151, 3.832, 3.541], [1.345, 6.496, 3.364], [3.392, 5.55, 0.739], [0.349, 5.177, 0.517], [8.551, 7.859, 6.929], [9.487, 6.464, 4.083], [3.527, 8.247, 1.719], [1.449, 0.528, 9.525], [0.332, 2.094, 0.751], [1.064, 5.073, 6.407], [0.078, 8.084, 5.939], [3.837, 10.701, 11.006]], "H": [[10.281, 11.064, 1.282], [9.919, 4.011, 7.118], [9.418, 3.419, 1.406], [7.346, 3.665, 2.317], [7.405, 8.057, 4.545], [8.711, 9.89, 1.343], [2.529, 2.229, 3.398], [7.277, 5.879, 5.563], [3.759, 4.886, 3.388], [6.557, 9.115, 2.27], [8.817, 3.893, 9.059], [7.502, 9.663, 8.554], [2.14, 3.671, 1.847], [6.296, 9.703, 10.359], [2.669, 4.25, 4.548], [3.14, 3.542, 7.47], [4.317, 3.185, 1.833], [5.27, 4.201, 5.07], [8.75, 4.189, 2.974], [7.379, 7.743, 0.065], [5.952, 1.987, 5.701], [5.467, 1.669, 10.849], [7.36, 3.7, 6.266], [9.711, 2.011, 4.197], [5.71, 5.057, 2.239], [3.764, 1.54, 1.34], [8.967, 2.149, 6.054], [8.795, 1.243, 0.752], [4.165, 0.791, 8.588], [7.341, 2.029, 10.087], [6.601, 10.99, 0.75], [9.256, 4.032, 5.257], [5.201, 3.459, 7.374], [5.806, 3.871, 0.087], [8.666, 7.76, 9.531], [6.521, 0.449, 8.615], [6.042, 1.911, 1.616], [4.725, 4.677, 9.699], [5.203, 0.078, 7.012], [9.211, 5.83, 10.72], [4.713, 10.011, 8.558], [8.085, 3.973, 0.235], [8.274, 10.485, 10.142], [5.772, 6.406, 3.958], [10.389, 0.003, 10.607], [7.412, 1.009, 6.496]], "Si": [[0.699, 6.772, 7.111], [0.315, 0.474, 1.632], [1.659, 6.239, 1.378], [4.397, 7.154, 0.549], [3.465, 10.039, 1.494], [9.718, 2.359, 0.427], [0.806, 10.592, 8.297], [7.129, 5.392, 8.847], [11.007, 8.271, 9.68], [3.377, 1.578, 4.425], [9.757, 2.809, 9.413], [1.152, 8.378, 0.643], [4.3, 4.631, 2.058], [2.716, 7.501, 9.171], [1.164, 2.221, 10.294], [5.324, 2.784, 4.631], [2.083, 10.427, 10.625], [0.118, 3.636, 7.17], [6.667, 3.542, 7.559], [8.665, 6.835, 2.398], [4.525, 11.159, 3.159], [5.705, 10.118, 6.309], [9.711, 4.611, 3.982], [11.031, 7.524, 4.148], [4.677, 7.12, 4.626], [0.554, 5.185, 9.763], [1.186, 10.054, 3.288], [6.552, 10.6, 2.176], [1.751, 8.991, 6.098], [8.998, 6.78, 8.443], [9.507, 10.932, 9.469], [1.976, 1.132, 6.39], [11.197, 2.126, 4.337], [6.729, 6.764, 1.003], [9.945, 9.111, 6.756], [7.413, 1.623, 8.646], [3.397, 4.537, 10.33], [4.353, 9.429, 4.594], [4.011, 6.69, 6.805], [10.046, 10.731, 4.011], [6.958, 8.667, 7.613], [5.542, 7.078, 8.568], [6.943, 4.79, 11.055], [4.064, 1.365, 11.14], [9.867, 1.167, 6.668], [9.644, 8.798, 1.705], [2.677, 4.953, 7.435], [8.063, 0.567, 3.354], [6.745, 2.421, 2.806], [7.652, 11.137, 5.515], [10.068, 6.287, 0.616], [0.667, 3.693, 1.692], [8.175, 7.029, 5.306], [2.861, 7.633, 3.372], [1.375, 4.933, 4.481], [2.873, 1.525, 8.589], [4.886, 9.585, 9.96]]}}, "structure_relaxed_by_dft": {"cubic_cell_side_angstrom": 11.238, "positions_angstrom": {"C": [[0.247, 3.424, 9.102], [1.619, 8.696, 10.054], [2.444, 9.171, 4.37], [10.901, 6.608, 8.755], [1.5, 10.233, 1.315], [0.3, 2.042, 6.199], [9.501, 10.719, 5.834], [0.357, 0.511, 3.508], [2.314, 5.581, 9.212], [1.616, 10.63, 6.775], [2.971, 2.651, 10.205], [10.589, 8.096, 0.259], [10.747, 9.146, 3.243], [10.473, 9.633, 8.518], [9.274, 1.227, 8.488], [2.444, 7.682, 7.281], [4.426, 7.77, 9.955], [0.139, 3.835, 3.529], [1.327, 6.493, 3.335], [3.395, 5.543, 0.725], [0.34, 5.143, 0.498], [8.551, 7.865, 6.937], [9.456, 6.449, 4.074], [3.445, 8.251, 1.669], [1.438, 0.533, 9.518], [0.313, 2.082, 0.741], [1.056, 5.076, 6.393], [0.06, 8.073, 5.932], [3.839, 10.71, 11.007]], "H": [[10.245, 11.063, 1.289], [9.908, 4.006, 7.178], [9.413, 3.434, 1.444], [7.353, 3.649, 2.21], [7.415, 8.1, 4.55], [8.712, 9.894, 1.317], [2.509, 2.235, 3.404], [7.241, 5.91, 5.582], [3.715, 4.818, 3.362], [6.479, 9.145, 2.173], [8.798, 3.868, 9.039], [7.503, 9.687, 8.561], [2.136, 3.635, 1.846], [6.317, 9.676, 10.433], [2.673, 4.232, 4.55], [3.113, 3.531, 7.456], [4.352, 3.179, 1.756], [5.284, 4.232, 5.04], [8.646, 4.029, 3.239], [7.401, 7.747, 0.097], [5.968, 1.989, 5.674], [5.455, 1.704, 10.889], [7.397, 3.689, 6.252], [9.699, 2.005, 4.212], [5.699, 5.082, 2.236], [3.675, 1.538, 1.359], [8.981, 2.181, 6.084], [8.787, 1.254, 0.773], [4.209, 0.821, 8.58], [7.336, 2.019, 10.106], [6.605, 11.094, 0.719], [9.467, 4.095, 5.429], [5.232, 3.47, 7.386], [5.859, 3.823, 0.061], [8.652, 7.775, 9.554], [6.53, 0.417, 8.61], [6.004, 1.883, 1.621], [4.744, 4.673, 9.707], [5.196, 0.069, 7.02], [9.213, 5.851, 10.706], [4.8, 10.038, 8.58], [8.158, 4.042, 0.211], [8.258, 10.438, 10.139], [5.791, 6.38, 3.979], [10.399, 11.186, 10.643], [7.411, 1.043, 6.486]], "Si": [[0.682, 6.77, 7.108], [0.288, 0.46, 1.616], [1.655, 6.189, 1.345], [4.398, 7.162, 0.544], [3.435, 10.049, 1.494], [9.696, 2.382, 0.443], [0.781, 10.609, 8.29], [7.139, 5.388, 8.843], [11.034, 8.276, 9.702], [3.388, 1.608, 4.423], [9.754, 2.812, 9.415], [1.25, 8.331, 0.655], [4.301, 4.615, 2.041], [2.731, 7.506, 9.152], [1.161, 2.224, 10.29], [5.348, 2.81, 4.612], [2.087, 10.416, 10.61], [0.112, 3.641, 7.172], [6.705, 3.531, 7.549], [8.663, 6.846, 2.379], [4.493, 11.159, 3.154], [5.721, 10.124, 6.294], [9.71, 4.589, 4.063], [11.014, 7.523, 4.135], [4.675, 7.114, 4.585], [0.563, 5.183, 9.752], [1.186, 10.074, 3.285], [6.513, 10.637, 2.126], [1.737, 8.977, 6.083], [8.999, 6.797, 8.463], [9.507, 10.902, 9.497], [1.984, 1.131, 6.4], [11.192, 2.135, 4.338], [6.718, 6.752, 1.003], [9.937, 9.119, 6.753], [7.409, 1.604, 8.665], [3.401, 4.544, 10.316], [4.358, 9.431, 4.594], [4.026, 6.677, 6.781], [10.043, 10.748, 4.004], [6.958, 8.688, 7.617], [5.558, 7.076, 8.564], [6.959, 4.782, 11.051], [4.049, 1.375, 11.168], [9.864, 1.17, 6.681], [9.652, 8.814, 1.694], [2.675, 4.955, 7.411], [8.035, 0.556, 3.349], [6.759, 2.428, 2.766], [7.63, 11.171, 5.512], [10.074, 6.283, 0.603], [0.659, 3.672, 1.685], [8.16, 7.045, 5.313], [2.847, 7.622, 3.362], [1.377, 4.931, 4.465], [2.89, 1.508, 8.594], [4.915, 9.594, 9.984]]}}, "notes_on_the_results": {"known_limit": "A later test found that the cells of amorphous Si₄₃H₃₅C₂₂ at 2.335 g/cm³ (a packing of 105) have partly unmixed. On average, Si is 69% of the atoms in a cell's richer half and 27% in the other, where a random mix would give about 50% and 36%. The means over the cells may therefore depend on their size, and needn't be a uniform film's. "}, "run_times": ["melt and quenches on learned NEPs in LAMMPS, and an anneal on PET-MAD-S 1.6, 6 runs (131 to 132 atoms): 5,481 to 6,218 s each on 4 vCPUs (AMD EPYC, Intel Xeon).", "r²SCAN+rVV10 relaxation in VASP, 6 runs (131 to 132 atoms): 498 to 824 s each on 16 vCPUs (AMD EPYC, Intel Xeon).", "r²SCAN response to a field in VASP, with no result: 68 s on 16 vCPUs (AMD EPYC).", "r²SCAN+rVV10 elastic constants in VASP, 6 runs (131 to 132 atoms): 933 to 1,345 s each on 16 vCPUs (AMD EPYC, Intel Xeon).", "HSE06 levels in VASP, 4 runs (131 to 132 atoms): 109 to 132 s each on 16 vCPUs (AMD EPYC, Intel Xeon).", "r²SCAN optical spectrum in VASP, 4 runs (131 to 132 atoms): 377 to 510 s each on 16 vCPUs (AMD EPYC, Intel Xeon).", "r²SCAN response to a field in VASP, 3 runs (131 to 132 atoms): 1,087 to 2,911 s each on 16 vCPUs (AMD EPYC).", "r²SCAN+rVV10 force constants in VASP, 3 runs (131 to 132 atoms): 454 to 772 s each on 16 vCPUs (AMD EPYC, Intel Xeon)."]}